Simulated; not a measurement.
{"fragment": "Mo(CH2CHCH2)Cp", "formula": "MoC8H10", "abbreviations": {"Cp": "cyclopentadienyl, C5H5"}, "face": "Mo(321)", "about": "Part of a network of reactions for the thermal atomic layer deposition of Mo on itself. The slab was cut from the crystal at rev-vdW-DF2's lattice (a = 3.149 Å), and is 8.2 Å thick, with its lowest 45% of atoms held. It has narrow (110) terraces, between close-packed steps. In rev-vdW-DF2's tests of this slab with Cl, CO and an adatom, a finer k-mesh than the energies' moved an energy of adsorption by up to 0.02 eV (0.9%), a wider cell (where the site was the same) by 0.010 eV (0.5%), and more held layers by 0.007 eV (0.4%), where the percentages are of those energies' mean size.", "method": "Plane-wave PAW DFT. rev-vdW-DF2 made the structures and vibrations, from starts that learned potentials proposed, and r²SCAN+rVV10, optB88-vdW and RPBE are single points on those structures. optB88-vdW is close kin to rev-vdW-DF2, so their agreement shows little, and RPBE has no dispersion, so it binds large fragments too weakly. A star marks what is adsorbed. Each fragment is alone in its cell on a clean face, where a film that grows is crowded and rough. Energies are electronic, with no zero-point energy unless they say so. The slab is Mo66, with its lowest 30 atoms held, in a cell of 1.11 nm² by 25 Å, with a dipole correction. Its k-mesh is 2×2 shifted for structures and 3×3 for energies, which are extrapolated from a Gaussian smearing of 0.2 eV. Each energy had a search for lower electronic states. rev-vdW-DF2's also tested for a magnet, and the other methods have spin only where it found one. Free molecules and solids were relaxed in rev-vdW-DF2 too, in cells and meshes of their own, and each method has one cutoff for them and the slab. Atoms count as bonded within 1.22 times the sum of their covalent radii plus 0.1 Å, and hollows of different stacking aren't told apart. Wavenumbers are with the slab held still, so by the reduced mass the stretch of a bond to one of its atoms is too low, by up to about half where that atom is much the lighter.", "search": "The learned potential PET-MAD relaxed 112 starts, which were made by docking it at random sites. It then tried 96 changes to the lowest. Another learned potential relaxed 144 more starts. DFT relaxed 6 of the proposed structures. Its state came from none of those searches' starts, but from a second search or a saddle's descent.", "known_errors": ["Against 9 binding energies of H, O and small molecules on Ru, Rh and Ir, derived from measurements, the mean absolute error was 0.33 eV (29% of the mean size) in rev-vdW-DF2, 0.49 (43%) in r²SCAN+rVV10, 0.33 (29%) in optB88-vdW and 0.29 (25%) in RPBE. In rev-vdW-DF2, all of them were too strong. RPBE's error is mostly that of NH₃ and two alkanes, which it binds too weakly or not at all. In rev-vdW-DF2, 7 differences between them of over 0.2 eV (0.61 on average) were 25% off, and 100% had the right sign. So rev-vdW-DF2 missed our pass mark (0.2 eV and 25%, with differences under 50% off and 85% right in sign). Trends between faces are barely tested. No measured case had a halogen, a precursor or a large ligand, or was on Mo or a compound.", "In all 26 whole reactions that were checked against tabulated enthalpies (of metal halides, carbonyls and RuO₄), all four methods put the way from the gaseous precursor to the film too far uphill, by a mean 1.6 to 1.9 eV a molecule (47% to 57% of the mean size). Their spread doesn't show this error, and how it's shared among the steps is unknown.", "A random 75 early fragments were searched again, about three times as hard and from another seed. In rev-vdW-DF2 that found a state over 0.1 eV lower (3% of a mean formation energy) in 6 of them, by at most 0.8 eV. The larger ones among them had had about 50 to 65 starts on PET-MAD, where later ones have 112."], "first_starts_that_became_something_else_on_PET-MAD": {"MoH(cyclo[CCHCHCHCH])(CH2CHCH2)*": 8, "Mo(CH2CCH2)(Cp)* + H*": 3, "Mo(Cp)* + CH2CHCH2*": 2, "MoH(CH2CHCH)(Cp)*": 2, "others": 4}, "formation_energy_eV": {"reaction": "Mo(solid) + 8 CH4(g) → Mo(CH2CHCH2)(Cp)* + 11 H2(g)", "rev-vdW-DF2": 4.9, "r²SCAN+rVV10": 5.51, "optB88-vdW": 5.16, "RPBE": 8.11, "range": "3.21 eV, 54% of their mean size (0.61 eV without RPBE)", "signs": "agree"}, "in_rev-vdW-DF2": {"bonded": "Mo to 6 Mo; C to 1 Mo (×3); C to 2 Mo; H to 1 Mo (×3); C to 3 Mo (×2)", "bonds_to_the_slab_Å": {"Mo1–Mo(s)": [2.58, 2.67, 2.72, 2.93, 2.96, 3.1], "C5–Mo(s)": [2.48], "C7–Mo(s)": [2.23, 2.37], "H9–Mo(s)": [2.14], "C10–Mo(s)": [2.31], "C14–Mo(s)": [2.25], "C16–Mo(s)": [2.35, 2.4, 2.43], "H17–Mo(s)": [2.11], "C18–Mo(s)": [2.35, 2.4, 2.46], "H19–Mo(s)": [2.1]}, "own_bonds_Å": {"Mo1–C2": 2.23, "Mo1–C5": 2.46, "C2–C5": 1.44, "C5–C7": 1.48, "Mo1–C10": 2.42, "Mo1–C12": 2.15, "C10–C12": 1.46, "Mo1–C14": 2.52, "C12–C14": 1.46, "C14–C16": 1.52, "C10–C18": 1.52, "C16–C18": 1.54, "C18–H19": 1.14}, "bader_charge_e": -1.59, "bader_charges_e": {"Mo1": 0.65, "C2": -0.22, "C5": -0.21, "C7": -0.39, "C10": -0.29, "C12": -0.2, "C14": -0.28, "C16": -0.39, "C18": -0.4}, "work_function_eV": {"clean": 4.45, "with_it": 3.83}, "d_band_centre_of_the_bonded_atoms_when_clean_eV": -0.19, "largest_move_of_a_slab_atom_Å": 0.21, "wavenumbers_cm-1": "97 115 140 160 170 187 227 232 254 270 282 293 378 383 450 470 510 552 613 626 674 689 700 779 814 816 827 831 845 884 912 961 983 994 1012 1042 1044 1086 1136 1141 1173 1203 1255 1268 1324 1344 1407 2483 2522 2605 2953 2981 2989 2992 3024 3046 3061", "poses_and_their_eV_above_it_on_the_structures_mesh": [["Mo to 6 Mo; C to 1 Mo (×3); C to 2 Mo; H to 1 Mo (×3); C to 3 Mo (×2)", 0.0], ["Mo to 6 Mo; C to 1 Mo (×4); H to 1 Mo; C to 3 Mo; C to 2 Mo (×2)", 0.46], ["Mo to 6 Mo; C to 1 Mo (×3); H to 1 Mo (×4); C to 2 Mo; C to 3 Mo (×2)", 0.58], ["Mo to 6 Mo; C to 1 Mo; C to 3 Mo (×2); H to 1 Mo (×3)", 0.72], ["Mo to 5 Mo; C to 1 Mo (×4); H to 1 Mo (×3); C to 3 Mo (×2)", 1.1]], "structure_Å": "Mo1 0.00 0.00 0.88; C2 1.35 -1.06 2.31; H3 1.49 -0.33 3.11; H4 2.28 -1.49 1.92; C5 0.20 -1.93 2.39; H6 -0.57 -1.69 3.13; C7 0.24 -3.34 1.96; H8 -0.48 -3.98 2.49; H9 1.28 -3.78 2.11; C10 -0.63 2.24 1.56; H11 0.04 3.00 1.98; C12 -0.99 1.12 2.43; H13 -0.69 1.03 3.47; C14 -2.24 0.59 1.89; H15 -2.86 -0.05 2.53; C16 -2.91 1.62 1.01; H17 -3.81 2.09 1.53; C18 -1.85 2.71 0.77; H19 -2.22 3.71 1.18; Mo(s) 1.18 -1.72 -1.42; Mo(s) -0.85 0.13 -1.56; Mo(s) 0.11 2.52 -0.61; Mo(s) 2.11 0.68 -0.69; Mo(s) -0.74 -2.46 0.16; Mo(s) -2.79 -0.57 0.05; Mo(s) 1.18 -4.41 0.06; Mo(s) -2.81 2.04 -1.38; Mo(s) -4.99 1.26 0.00; Mo(s) -1.83 4.53 -0.71"}, "run_times": ["a search for a fragment's poses with the learned potential PET-MAD (85 atoms): 780 s on 16 vCPUs (AMD EPYC).", "relaxations with a learned potential, and not DFT (85 atoms): 27 s on one shared H100.", "rev-vdW-DF2 relaxation of a slab, 7 runs (66 to 85 atoms): 29 to 646 s each on 16 vCPUs (AMD EPYC, Intel Xeon).", "rev-vdW-DF2 single point on a slab, with a search for lower electronic states, 3 runs (66 to 85 atoms): 16 to 1,114 s each on 16 vCPUs (AMD EPYC, Intel Xeon).", "r²SCAN+rVV10 single point on a slab, with a search for lower electronic states, 2 runs (66 to 85 atoms): 117 to 322 s each on 16 vCPUs (AMD EPYC).", "optB88-vdW single point on a slab, with a search for lower electronic states, 2 runs (66 to 85 atoms): 36 to 78 s each on 16 vCPUs (AMD EPYC).", "RPBE single point on a slab, with a search for lower electronic states, 2 runs (66 to 85 atoms): 34 to 77 s each on 16 vCPUs (AMD EPYC, Intel Xeon).", "rev-vdW-DF2 force constants of an adsorbate by finite differences in the DFT code, 4 runs (85 atoms): 407 to 1,462 s each on 16 vCPUs (AMD EPYC, Intel Xeon)."]}